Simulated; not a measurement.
{"formula": "NaCa2RhO4", "space_group": "Cmmm", "property": "effective masses", "method": {"name": "r²SCAN without spin–orbit coupling or phonons, as the bare bands' conductivity masses, averaged over each edge's carriers at 300 K", "program": "The DFT code and BoltzTraP2 26.3.1", "known_error": "We have no test on the edges of a gap that may lie between d levels, whose masses depend strongly on the functional."}, "notes": ["A carrier's mass is the harmonic mean over directions.", "The distance to the next band is the least at one k-point, among the states within 0.1 eV of the edge.", "Coordinates of k are in the reciprocal axes of the conventional cell.", "The remaining notes are on the crystal's structure and ground state.", "In our tests on compounds of Rh, Ir, Pd, Pt or Au with oxygen or a halogen, the gap in r²SCAN was typically 30 to 50% narrower than HSE06's, which may itself be too wide."], "caution": "Some of these results are doubtful; see the notes after them.", "values": {"electron_mass_mₑ": 0.85, "electron_masses_by_direction_mₑ": {"along b": 0.73, "along a": 0.85, "along c": 1.0}, "electron_density_of_states_mass_mₑ": 0.92, "effective_density_of_conduction_states_at_300_K_per_cm3": 2.2e+19, "conduction_bottom_at": "zone-boundary point k = (0, 1, 0)", "distance_to_the_next_conduction_band_eV": 1.06, "hole_mass_mₑ": 2.1, "hole_masses_by_direction_mₑ": {"along b": 1.7, "along c": 1.8, "along a": 3.5}, "hole_density_of_states_mass_mₑ": 3.1, "effective_density_of_valence_states_at_300_K_per_cm3": 1.4e+20, "valence_top_at": "zone-boundary point k = (0, 1, 0)", "distance_to_the_next_valence_band_eV": 0.58}, "structure": {"cell": {"a": 6.585, "b": 9.147, "c": 3.251}, "sites": [["Na", "2a", 0, 0, 0], ["Ca", "4f", 0.25, 0.25, 0.5], ["Rh", "2b", 0.5, 0, 0], ["O", "4h", 0.2912, 0, 0.5], ["O", "4i", 0, 0.2642, 0]], "relaxed_in": "r²SCAN", "starting_structure": "a calculated one, made by putting other elements into a structure from the Materials Project or the Crystallography Open Database and relaxing it with the learned potential PET-OMat"}, "ground_state": {"method": "r²SCAN", "program": "dft", "energy_above_hull_meV_per_atom": 28, "magnetic_order": "none"}, "notes_on_the_results": {"notes": ["The gap of these bands, 1.31 eV, is well under HSE06's with spin–orbit coupling, 2.73, but HSE06 can overstate the gaps of such compounds, so either may be the nearer."]}, "run_times": {"this_property": ["r²SCAN single point with band energies, 3 runs (8 atoms, 96 k-points): from 10 s (bands at 100 k-points) to 17 s (bands at 259 k-points) on 4 vCPUs (Intel Xeon), summing to 40 s.", "r²SCAN single point with band energies, 2 runs (8 atoms, 96 k-points, bands at 320 k-points): 7 to 8 s each on 16 vCPUs (Intel Xeon).", "BoltzTraP2, band interpolation and Boltzmann transport (8 atoms, 2 bands, 620 irreducible k-points): 8 s on 4 vCPUs (AMD EPYC).", "Together these used 7.2 vCPU-minutes."]}}